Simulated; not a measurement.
{"material": "amorphous Ga₁O₁.₂₉N₀.₁₄ on Si", "family": "amorphous insulators on silicon, germanium and other cubic channels", "design": {"channel": "Si", "host": "Ga", "guest": null, "share": 0.3, "nitrogen": 0.1}, "what": "one periodic stack of amorphous Ga₁O₁.₂₉N₀.₁₄ and Si(001), with two interfaces", "formula": "Ga58N10O88Si88", "method": "A stack is periodic, with two abrupt interfaces on Si(001), and has no native oxide, interlayer, hydrogen or fixed charge. The insulator has just enough extra anions to take the electrons of the faces' cut bonds. The insulator was melted and quenched between the faces by the learned potential PET-MAD, with every mass set to 25 u, under restraints that keep the channel whole, its back bonds free of anions, the anions apart and the film unpolarised. Then r²SCAN relaxed it for up to about eight steps at one k-point, with the channel's inner planes held, and lined up the two sides by the potentials at their atoms. The insulator's edges are medians over 6 cells of the glass alone, which PET-MAD quenched and r²SCAN relaxed. They are from PBE0 with 1/ε∞ of exact exchange, in one snapshot of PET-MAD's zero-point and 300 K vibrations. The channel's edges are HSE06's at r²SCAN's lattice, with the valence edge raised as spin–orbit coupling raises r²SCAN's. The code is our DFT code, but for the channel's lattice and spin–orbit shift and the glass's ε∞, which are VASP's.", "check_against_measurements": {"summary": "This method failed its check, against internal photoemission from one group on 12 channels and photoemission from seven groups on silicon. Between channels, a change in the insulator's conduction edge over the channel's valence edge was 0.68 eV off (root mean square), where 0.5 was allowed and predicting no change gives 0.70. A change of insulator was 0.69 eV off for electrons, against 0.64, and 0.87 for holes, against 0.92. Without silica, both were about twice as far off as predicting no change. Against internal photoemission, the conduction edges of insulators other than silica lay 0.5 eV too low on silicon, on average, and 0.5 eV too high on germanium. Barriers for holes were 0.7 eV too high on average, and Al₂O₃'s and HfO₂'s on silicon 0.9 to 2.3 eV too high. Nine of the alloy channels weren't compared, SiGe among them. The channel's gap, which the barrier for electrons subtracts, is unchecked, as are the density, the permittivity and the bonds.", "properties": {}}, "caveats": ["The potential feels no long-range field, and it sets where the ions near the interface end up, and so the interface's dipole. Melting eight pairs again in r²SCAN moved their mean barriers by up to 0.7 eV, and the standard errors leave that out.", "A stack has a gap if r²SCAN gives it over 0.3 eV at its one k-point. The others are averaged in, and the mean is unsound if they are the majority.", "By our own rule, a cell is partly crystallised if its cations' strongest Bragg peak is over half a perfect crystal's. Glassy ones have 0.15 to 0.4 of it, and some lie between.", "The hybrid's gaps of these glasses can miss those of real films by about 2 eV either way. Silica's is 9.9 eV against a measured 8.9 (Afanas'ev and Stesmans, 2000)."], "this_stack": {"electron_barrier_ev": null, "hole_barrier_ev": null, "r2scan_gap_at_one_k_point_ev": 0.038}, "mean_of_all_stacks": {"electron_barrier_ev": null, "hole_barrier_ev": null, "percent_with_a_gap": 10.0}, "partly_crystallised": false, "strongest_bragg_peak_of_the_cations": 0.188, "mean_atom_of_the_channel_faces": {"bonds_to_insulator_anions": 2.0, "bonds_to_insulator_cations": 0.0, "bonds_along_the_face": 0.0, "share_with_under_four_bonds": 0.0}, "largest_force_left_ev_angstrom": 0.029, "quench_ps": 13.8, "structure_from_learned_potential": {"lattice_angstrom": [[10.88, 0.0, 0.0], [0.0, 10.88, 0.0], [0.0, 0.0, 33.229]], "sites_fractional": [["Si", 0.0462, 0.019, 0.4208], ["Si", 0.2346, 0.233, 0.4176], ["Si", 0.0191, 0.5072, 0.409], ["Si", 0.2285, 0.7161, 0.412], ["Si", 0.5179, 0.0043, 0.404], ["Si", 0.7289, 0.2098, 0.4063], ["Si", 0.538, 0.5251, 0.4111], ["Si", 0.7356, 0.735, 0.4029], ["Si", 0.1289, 0.3645, 0.3703], ["Si", 0.3678, 0.1237, 0.3709], ["Si", 0.1319, 0.8742, 0.3726], ["Si", 0.3794, 0.6179, 0.3716], ["Si", 0.6294, 0.371, 0.3696], ["Si", 0.889, 0.1105, 0.3725], ["Si", 0.6227, 0.867, 0.3624], ["Si", 0.8804, 0.6193, 0.3671], ["Si", 0.999, 0.246, 0.3291], ["Si", 0.2498, 0.9981, 0.3285], ["Si", 0.002, 0.7541, 0.3288], ["Si", 0.2513, 0.495, 0.3292], ["Si", 0.4956, 0.2499, 0.3292], ["Si", 0.7561, 0.9981, 0.3276], ["Si", 0.492, 0.7439, 0.3262], ["Si", 0.7512, 0.4969, 0.3274], ["Si", 0.125, 0.125, 0.2865], ["Si", 0.375, 0.375, 0.2865], ["Si", 0.125, 0.625, 0.2865], ["Si", 0.375, 0.875, 0.2865], ["Si", 0.625, 0.125, 0.2865], ["Si", 0.875, 0.375, 0.2865], ["Si", 0.625, 0.625, 0.2865], ["Si", 0.875, 0.875, 0.2865], ["Si", 0.0, 0.0, 0.2456], ["Si", 0.25, 0.25, 0.2456], ["Si", 0.0, 0.5, 0.2456], ["Si", 0.25, 0.75, 0.2456], ["Si", 0.5, 0.0, 0.2456], ["Si", 0.75, 0.25, 0.2456], ["Si", 0.5, 0.5, 0.2456], ["Si", 0.75, 0.75, 0.2456], ["Si", 0.125, 0.375, 0.2046], ["Si", 0.375, 0.125, 0.2046], ["Si", 0.125, 0.875, 0.2046], ["Si", 0.375, 0.625, 0.2046], ["Si", 0.625, 0.375, 0.2046], ["Si", 0.875, 0.125, 0.2046], ["Si", 0.625, 0.875, 0.2046], ["Si", 0.875, 0.625, 0.2046], ["Si", 0.0, 0.25, 0.1637], ["Si", 0.25, 0.0, 0.1637], ["Si", 0.0, 0.75, 0.1637], ["Si", 0.25, 0.5, 0.1637], ["Si", 0.5, 0.25, 0.1637], ["Si", 0.75, 0.0, 0.1637], ["Si", 0.5, 0.75, 0.1637], ["Si", 0.75, 0.5, 0.1637], ["Si", 0.125, 0.125, 0.1228], ["Si", 0.375, 0.375, 0.1228], ["Si", 0.125, 0.625, 0.1228], ["Si", 0.375, 0.875, 0.1228], ["Si", 0.625, 0.125, 0.1228], ["Si", 0.875, 0.375, 0.1228], ["Si", 0.625, 0.625, 0.1228], ["Si", 0.875, 0.875, 0.1228], ["Si", 0.9959, 0.0078, 0.0812], ["Si", 0.2558, 0.2466, 0.0807], ["Si", 0.0008, 0.4992, 0.0807], ["Si", 0.2511, 0.7499, 0.0795], ["Si", 0.4998, 0.0018, 0.0794], ["Si", 0.7504, 0.2518, 0.0784], ["Si", 0.4961, 0.5031, 0.0795], ["Si", 0.747, 0.753, 0.0831], ["Si", 0.1313, 0.3732, 0.0406], ["Si", 0.3826, 0.1282, 0.0354], ["Si", 0.1209, 0.88, 0.0421], ["Si", 0.3779, 0.6319, 0.0343], ["Si", 0.6193, 0.3762, 0.0375], ["Si", 0.8854, 0.1374, 0.0349], ["Si", 0.6288, 0.8762, 0.0395], ["Si", 0.8739, 0.6328, 0.0431], ["Si", 0.0515, 0.2343, 0.9907], ["Si", 0.2369, 0.008, 0.9998], ["Si", 0.9724, 0.7805, 0.0014], ["Si", 0.2625, 0.4826, 0.9975], ["Si", 0.4794, 0.2816, 0.9885], ["Si", 0.7705, 0.9887, 0.9997], ["Si", 0.5374, 0.7321, 0.9932], ["Si", 0.7365, 0.5222, 0.0029], ["O", 0.3086, 0.3116, 0.4505], ["O", 0.2574, 0.5516, 0.7544], ["O", 0.5684, 0.0132, 0.8176], ["O", 0.5187, 0.2593, 0.9415], ["Ga", 0.0961, 0.8712, 0.5801], ["Ga", 0.3774, 0.4137, 0.4875], ["O", 0.2682, 0.7673, 0.4584], ["N", 0.8214, 0.8075, 0.8167], ["O", 0.2599, 0.9607, 0.5033], ["O", 0.016, 0.9943, 0.6624], ["O", 0.6186, 0.1114, 0.4118], ["O", 0.502, 0.483, 0.4581], ["Ga", 0.3986, 0.0312, 0.8534], ["Ga", 0.3733, 0.9704, 0.6255], ["O", 0.3548, 0.8013, 0.763], ["Ga", 0.136, 0.8321, 0.4936], ["Ga", 0.8988, 0.6737, 0.6988], ["O", 0.5188, 0.7827, 0.9461], ["O", 0.5004, 0.8105, 0.523], ["O", 0.563, 0.2737, 0.7621], ["N", 0.6445, 0.6304, 0.4278], ["Ga", 0.6545, 0.5812, 0.4837], ["Ga", 0.3714, 0.863, 0.9213], ["O", 0.6594, 0.0365, 0.7282], ["Ga", 0.1309, 0.8732, 0.6784], ["O", 0.772, 0.233, 0.4515], ["O", 0.5701, 0.3234, 0.8504], ["O", 0.0504, 0.2962, 0.9468], ["O", 0.1598, 0.9774, 0.7228], ["Ga", 0.7863, 0.732, 0.6116], ["O", 0.6243, 0.7657, 0.7337], ["O", 0.3328, 0.3329, 0.7088], ["O", 0.797, 0.9536, 0.5144], ["O", 0.9579, 0.3533, 0.595], ["O", 0.9269, 0.848, 0.5996], ["Ga", 0.5524, 0.0928, 0.7698], ["Ga", 0.8762, 0.8203, 0.4783], ["N", 0.751, 0.7269, 0.6664], ["O", 0.6406, 0.6245, 0.9824], ["O", 0.0272, 0.5185, 0.9025], ["O", 0.3449, 0.1903, 0.8703], ["O", 0.6883, 0.8732, 0.8868], ["Ga", 0.8145, 0.2665, 0.6087], ["Ga", 0.9712, 0.3477, 0.6915], ["Ga", 0.498, 0.3876, 0.8026], ["O", 0.2916, 0.9283, 0.9638], ["O", 0.7989, 0.6473, 0.8986], ["Ga", 0.9628, 0.4087, 0.8443], ["O", 0.8695, 0.8817, 0.9862], ["O", 0.0173, 0.4918, 0.5302], ["O", 0.4832, 0.9408, 0.4463], ["Ga", 0.3713, 0.6473, 0.7835], ["O", 0.941, 0.1987, 0.7256], ["Ga", 0.6195, 0.3901, 0.5414], ["O", 0.7454, 0.0004, 0.6584], ["O", 0.1893, 0.2394, 0.5414], ["O", 0.2867, 0.064, 0.8106], ["O", 0.8106, 0.8365, 0.4287], ["O", 0.4607, 0.0754, 0.5933], ["Ga", 0.455, 0.0652, 0.693], ["Ga", 0.0676, 0.1085, 0.7016], ["O", 0.057, 0.75, 0.8756], ["O", 0.0045, 0.7246, 0.4984], ["Ga", 0.2513, 0.684, 0.6232], ["O", 0.4064, 0.0557, 0.7443], ["Ga", 0.6566, 0.878, 0.6901], ["O", 0.3101, 0.0934, 0.6617], ["O", 0.9349, 0.5078, 0.6671], ["O", 0.8339, 0.3764, 0.8828], ["Ga", 0.0416, 0.3273, 0.5459], ["Ga", 0.1682, 0.5813, 0.7097], ["O", 0.7892, 0.5849, 0.7356], ["Ga", 0.5062, 0.3326, 0.7123], ["N", 0.7612, 0.7074, 0.5051], ["N", 0.7564, 0.4456, 0.5091], ["O", 0.308, 0.8904, 0.8685], ["O", 0.4671, 0.3167, 0.5287], ["O", 0.8589, 0.6001, 0.5857], ["O", 0.1849, 0.7613, 0.5462], ["O", 0.0891, 0.4331, 0.7218], ["O", 0.0236, 0.7156, 0.9624], ["Ga", 0.6391, 0.7177, 0.9033], ["O", 0.1393, 0.1132, 0.9849], ["Ga", 0.3705, 0.5953, 0.8827], ["Ga", 0.65, 0.6168, 0.7035], ["Ga", 0.2715, 0.261, 0.6611], ["O", 0.8993, 0.8064, 0.7382], ["O", 0.9387, 0.5587, 0.8221], ["Ga", 0.2722, 0.9452, 0.7697], ["N", 0.289, 0.4894, 0.5292], ["O", 0.1264, 0.8573, 0.7973], ["O", 0.4937, 0.9184, 0.6664], ["Ga", 0.6411, 0.0197, 0.9129], ["Ga", 0.4453, 0.3058, 0.8938], ["O", 0.1037, 0.244, 0.6678], ["O", 0.6478, 0.7845, 0.5831], ["O", 0.1249, 0.6103, 0.4221], ["N", 0.5557, 0.2058, 0.6744], ["Ga", 0.1687, 0.1062, 0.5029], ["O", 0.1308, 0.5828, 0.5991], ["Ga", 0.7645, 0.7324, 0.7679], ["O", 0.5339, 0.6161, 0.879], ["O", 0.8613, 0.2918, 0.8134], ["O", 0.1901, 0.5137, 0.956], ["O", 0.2855, 0.7025, 0.9167], ["Ga", 0.3931, 0.8728, 0.4843], ["O", 0.94, 0.226, 0.5152], ["O", 0.1107, 0.325, 0.8594], ["Ga", 0.1478, 0.392, 0.9125], ["O", 0.074, 0.7114, 0.6881], ["O", 0.3324, 0.3428, 0.7991], ["Ga", 0.8622, 0.4999, 0.9194], ["Ga", 0.7284, 0.9525, 0.8371], ["Ga", 0.8838, 0.988, 0.6288], ["O", 0.0592, 0.0015, 0.5422], ["O", 0.123, 0.2454, 0.7808], ["Ga", 0.9796, 0.5162, 0.6143], ["Ga", 0.9047, 0.6901, 0.8543], ["Ga", 0.2237, 0.3768, 0.7563], ["O", 0.81, 0.4535, 0.9676], ["O", 0.4139, 0.6363, 0.6073], ["Ga", 0.8586, 0.3432, 0.4784], ["N", 0.3736, 0.3431, 0.6191], ["O", 0.3271, 0.4312, 0.894], ["Ga", 0.4166, 0.4997, 0.6458], ["Ga", 0.9005, 0.0683, 0.5368], ["O", 0.2827, 0.5841, 0.6677], ["O", 0.5066, 0.5408, 0.7806], ["N", 0.2216, 0.8586, 0.6257], ["O", 0.5636, 0.5559, 0.5363], ["Ga", 0.8662, 0.5835, 0.5285], ["O", 0.8583, 0.1096, 0.5897], ["N", 0.14, 0.1304, 0.4441], ["Ga", 0.5096, 0.686, 0.5647], ["O", 0.9042, 0.0377, 0.7958], ["O", 0.7016, 0.0491, 0.9617], ["O", 0.8242, 0.2644, 0.6641], ["Ga", 0.678, 0.8385, 0.5303], ["O", 0.5444, 0.4892, 0.6846], ["Ga", 0.9584, 0.1905, 0.7829], ["Ga", 0.1188, 0.6591, 0.9232], ["Ga", 0.7189, 0.1463, 0.6886], ["Ga", 0.9625, 0.8828, 0.7862], ["Ga", 0.2316, 0.2298, 0.8281], ["Ga", 0.1931, 0.7878, 0.8441], ["Ga", 0.5146, 0.2184, 0.6173], ["Ga", 0.7386, 0.2659, 0.8549], ["O", 0.6548, 0.3014, 0.5899], ["O", 0.4774, 0.0014, 0.9034], ["O", 0.2939, 0.6486, 0.8345], ["O", 0.9587, 0.4376, 0.4469], ["O", 0.0164, 0.9345, 0.4617], ["O", 0.3668, 0.3807, 0.9847], ["Ga", 0.3267, 0.3544, 0.5624], ["O", 0.7316, 0.1022, 0.8707], ["Ga", 0.1577, 0.5894, 0.5408]]}, "structure_after_r2scan": {"lattice_angstrom": [[10.88, 0.0, 0.0], [0.0, 10.88, 0.0], [0.0, 0.0, 33.229]], "sites_fractional": [["Si", 0.0395, 0.0219, 0.4213], ["Si", 0.2311, 0.2358, 0.4188], ["Si", 0.0145, 0.5112, 0.4101], ["Si", 0.2232, 0.7193, 0.413], ["Si", 0.5155, 0.0048, 0.4055], ["Si", 0.723, 0.2128, 0.4083], ["Si", 0.5338, 0.5284, 0.4121], ["Si", 0.7321, 0.7382, 0.4034], ["Si", 0.1259, 0.3676, 0.3709], ["Si", 0.3659, 0.1255, 0.3718], ["Si", 0.1276, 0.8769, 0.3734], ["Si", 0.3757, 0.6209, 0.3725], ["Si", 0.625, 0.3726, 0.3707], ["Si", 0.8842, 0.114, 0.3738], ["Si", 0.6192, 0.8699, 0.3623], ["Si", 0.8772, 0.6213, 0.3672], ["Si", 0.9978, 0.2461, 0.3297], ["Si", 0.2493, 0.9984, 0.3292], ["Si", 0.001, 0.7537, 0.3292], ["Si", 0.2501, 0.4958, 0.3297], ["Si", 0.495, 0.2499, 0.3296], ["Si", 0.7554, 0.9993, 0.3282], ["Si", 0.4909, 0.7439, 0.3266], ["Si", 0.7494, 0.496, 0.3281], ["Si", 0.125, 0.125, 0.2865], ["Si", 0.375, 0.375, 0.2865], ["Si", 0.125, 0.625, 0.2865], ["Si", 0.375, 0.875, 0.2865], ["Si", 0.625, 0.125, 0.2865], ["Si", 0.875, 0.375, 0.2865], ["Si", 0.625, 0.625, 0.2865], ["Si", 0.875, 0.875, 0.2865], ["Si", 0.0, 0.0, 0.2456], ["Si", 0.25, 0.25, 0.2456], ["Si", 0.0, 0.5, 0.2456], ["Si", 0.25, 0.75, 0.2456], ["Si", 0.5, 0.0, 0.2456], ["Si", 0.75, 0.25, 0.2456], ["Si", 0.5, 0.5, 0.2456], ["Si", 0.75, 0.75, 0.2456], ["Si", 0.125, 0.375, 0.2046], ["Si", 0.375, 0.125, 0.2046], ["Si", 0.125, 0.875, 0.2046], ["Si", 0.375, 0.625, 0.2046], ["Si", 0.625, 0.375, 0.2046], ["Si", 0.875, 0.125, 0.2046], ["Si", 0.625, 0.875, 0.2046], ["Si", 0.875, 0.625, 0.2046], ["Si", 0.0, 0.25, 0.1637], ["Si", 0.25, 0.0, 0.1637], ["Si", 0.0, 0.75, 0.1637], ["Si", 0.25, 0.5, 0.1637], ["Si", 0.5, 0.25, 0.1637], ["Si", 0.75, 0.0, 0.1637], ["Si", 0.5, 0.75, 0.1637], ["Si", 0.75, 0.5, 0.1637], ["Si", 0.125, 0.125, 0.1228], ["Si", 0.375, 0.375, 0.1228], ["Si", 0.125, 0.625, 0.1228], ["Si", 0.375, 0.875, 0.1228], ["Si", 0.625, 0.125, 0.1228], ["Si", 0.875, 0.375, 0.1228], ["Si", 0.625, 0.625, 0.1228], ["Si", 0.875, 0.875, 0.1228], ["Si", 0.9953, 0.0078, 0.0818], ["Si", 0.2553, 0.2473, 0.0812], ["Si", 0.0002, 0.4995, 0.0816], ["Si", 0.2502, 0.7502, 0.0804], ["Si", 0.4992, 0.0022, 0.0802], ["Si", 0.7501, 0.2518, 0.0791], ["Si", 0.4954, 0.503, 0.0799], ["Si", 0.7466, 0.7532, 0.0837], ["Si", 0.1284, 0.3734, 0.0416], ["Si", 0.3824, 0.1283, 0.0363], ["Si", 0.1201, 0.879, 0.0433], ["Si", 0.3755, 0.6325, 0.035], ["Si", 0.6189, 0.3757, 0.0383], ["Si", 0.8838, 0.1377, 0.0357], ["Si", 0.6272, 0.8769, 0.0406], ["Si", 0.8743, 0.6328, 0.0441], ["Si", 0.0485, 0.2326, 0.9935], ["Si", 0.2355, 0.0084, 0.0023], ["Si", 0.9709, 0.7809, 0.0032], ["Si", 0.261, 0.4816, 0.9995], ["Si", 0.4776, 0.2811, 0.9911], ["Si", 0.769, 0.9881, 0.0017], ["Si", 0.5353, 0.7329, 0.9957], ["Si", 0.7352, 0.5239, 0.0051], ["O", 0.3028, 0.3098, 0.4536], ["O", 0.2499, 0.5582, 0.7566], ["O", 0.5599, 0.0169, 0.8194], ["O", 0.5164, 0.2584, 0.9436], ["Ga", 0.0899, 0.8824, 0.581], ["Ga", 0.3717, 0.4185, 0.4886], ["O", 0.2594, 0.7704, 0.4599], ["N", 0.8154, 0.8135, 0.8184], ["O", 0.2502, 0.9669, 0.5035], ["O", 0.008, 0.0028, 0.665], ["O", 0.6163, 0.1104, 0.4148], ["O", 0.4945, 0.49, 0.4591], ["Ga", 0.3914, 0.0342, 0.8557], ["Ga", 0.367, 0.9803, 0.6266], ["O", 0.3489, 0.8084, 0.7666], ["Ga", 0.1251, 0.8361, 0.4941], ["Ga", 0.8931, 0.6829, 0.6994], ["O", 0.5148, 0.7837, 0.9485], ["O", 0.489, 0.8228, 0.5252], ["O", 0.5542, 0.281, 0.7643], ["N", 0.6408, 0.6338, 0.4281], ["Ga", 0.6473, 0.5918, 0.4848], ["Ga", 0.3667, 0.864, 0.9235], ["O", 0.6567, 0.0478, 0.7306], ["Ga", 0.1255, 0.883, 0.6797], ["O", 0.7615, 0.2429, 0.4536], ["O", 0.5658, 0.3277, 0.8528], ["O", 0.0455, 0.2946, 0.9494], ["O", 0.1542, 0.9864, 0.7248], ["Ga", 0.781, 0.744, 0.612], ["O", 0.6194, 0.7745, 0.7347], ["O", 0.3257, 0.3379, 0.711], ["O", 0.7878, 0.9659, 0.5158], ["O", 0.9536, 0.3635, 0.5958], ["O", 0.9199, 0.8594, 0.6012], ["Ga", 0.5476, 0.099, 0.7717], ["Ga", 0.8629, 0.8334, 0.4795], ["N", 0.7457, 0.7361, 0.6671], ["O", 0.6394, 0.6264, 0.9847], ["O", 0.0227, 0.5191, 0.9048], ["O", 0.3413, 0.1939, 0.8722], ["O", 0.6808, 0.8754, 0.889], ["Ga", 0.8096, 0.2792, 0.6097], ["Ga", 0.9662, 0.3572, 0.6921], ["Ga", 0.4915, 0.3927, 0.8052], ["O", 0.289, 0.9265, 0.9665], ["O", 0.7935, 0.6501, 0.9002], ["Ga", 0.9583, 0.411, 0.8469], ["O", 0.8685, 0.8822, 0.9881], ["O", 0.0134, 0.5028, 0.5317], ["O", 0.4795, 0.9376, 0.447], ["Ga", 0.3635, 0.6527, 0.7858], ["O", 0.937, 0.2099, 0.7273], ["Ga", 0.6144, 0.4036, 0.5427], ["O", 0.7406, 0.0096, 0.6603], ["O", 0.1828, 0.2468, 0.5414], ["O", 0.2787, 0.0689, 0.8129], ["O", 0.8039, 0.8415, 0.4291], ["O", 0.4529, 0.0885, 0.5953], ["Ga", 0.4476, 0.0755, 0.6949], ["Ga", 0.062, 0.1177, 0.703], ["O", 0.0514, 0.7509, 0.8771], ["O", 0.9877, 0.733, 0.5002], ["Ga", 0.2453, 0.694, 0.625], ["O", 0.4015, 0.0612, 0.7464], ["Ga", 0.6501, 0.8874, 0.6909], ["O", 0.3033, 0.1024, 0.6637], ["O", 0.9291, 0.5173, 0.6678], ["O", 0.8299, 0.377, 0.8856], ["Ga", 0.0365, 0.3377, 0.546], ["Ga", 0.1627, 0.5887, 0.7113], ["O", 0.7826, 0.5936, 0.7362], ["Ga", 0.4996, 0.3415, 0.7142], ["N", 0.7482, 0.7212, 0.5063], ["N", 0.7514, 0.4601, 0.5105], ["O", 0.3001, 0.8945, 0.8711], ["O", 0.464, 0.3262, 0.5301], ["O", 0.8532, 0.6124, 0.5861], ["O", 0.173, 0.7692, 0.5465], ["O", 0.0822, 0.4417, 0.7235], ["O", 0.0204, 0.7152, 0.9639], ["Ga", 0.6339, 0.7194, 0.9056], ["O", 0.1377, 0.113, 0.9872], ["Ga", 0.3648, 0.5964, 0.8845], ["Ga", 0.6448, 0.6265, 0.7036], ["Ga", 0.2654, 0.2704, 0.6621], ["O", 0.8936, 0.8125, 0.7402], ["O", 0.9311, 0.5604, 0.8247], ["Ga", 0.2651, 0.9526, 0.7713], ["N", 0.2841, 0.4941, 0.5309], ["O", 0.1198, 0.8639, 0.7996], ["O", 0.4883, 0.9291, 0.6683], ["Ga", 0.6352, 0.023, 0.9153], ["Ga", 0.4418, 0.3082, 0.8963], ["O", 0.0978, 0.2534, 0.6693], ["O", 0.6404, 0.7956, 0.5845], ["O", 0.1193, 0.6144, 0.4237], ["N", 0.5493, 0.2152, 0.6763], ["Ga", 0.1605, 0.1129, 0.503], ["O", 0.1254, 0.5926, 0.6008], ["Ga", 0.7591, 0.7392, 0.7689], ["O", 0.5283, 0.6174, 0.8818], ["O", 0.8557, 0.2959, 0.8156], ["O", 0.1875, 0.5129, 0.958], ["O", 0.2808, 0.7038, 0.9187], ["Ga", 0.3826, 0.879, 0.4851], ["O", 0.9306, 0.238, 0.5163], ["O", 0.1055, 0.326, 0.8624], ["Ga", 0.1414, 0.3916, 0.9157], ["O", 0.0689, 0.7208, 0.6906], ["O", 0.3255, 0.3494, 0.8016], ["Ga", 0.8573, 0.5031, 0.9213], ["Ga", 0.7175, 0.9541, 0.8396], ["Ga", 0.8785, 0.0003, 0.6299], ["O", 0.0509, 0.0131, 0.5433], ["O", 0.117, 0.2544, 0.7834], ["Ga", 0.9725, 0.5267, 0.6146], ["Ga", 0.8982, 0.6942, 0.8557], ["Ga", 0.2173, 0.3833, 0.7581], ["O", 0.8081, 0.4555, 0.9695], ["O", 0.4077, 0.6468, 0.6088], ["Ga", 0.8491, 0.3547, 0.4794], ["N", 0.3676, 0.3514, 0.6206], ["O", 0.3238, 0.4329, 0.8961], ["Ga", 0.4109, 0.509, 0.6464], ["Ga", 0.8923, 0.0805, 0.5378], ["O", 0.2762, 0.5916, 0.6691], ["O", 0.4988, 0.5475, 0.7847], ["N", 0.2153, 0.8686, 0.627], ["O", 0.5559, 0.5677, 0.5376], ["Ga", 0.8645, 0.602, 0.5282], ["O", 0.8498, 0.1212, 0.591], ["N", 0.1335, 0.1336, 0.4439], ["Ga", 0.5021, 0.6978, 0.5661], ["O", 0.9026, 0.0449, 0.7968], ["O", 0.6988, 0.0488, 0.9639], ["O", 0.8187, 0.2737, 0.6652], ["Ga", 0.6662, 0.8516, 0.5316], ["O", 0.5358, 0.4998, 0.6871], ["Ga", 0.9529, 0.198, 0.784], ["Ga", 0.1148, 0.6596, 0.9247], ["Ga", 0.7127, 0.1558, 0.6899], ["Ga", 0.9565, 0.8898, 0.7877], ["Ga", 0.2264, 0.235, 0.8302], ["Ga", 0.1866, 0.7926, 0.8459], ["Ga", 0.5101, 0.2302, 0.619], ["Ga", 0.7342, 0.269, 0.8571], ["O", 0.6489, 0.3158, 0.5919], ["O", 0.4716, 0.0031, 0.9056], ["O", 0.2876, 0.6531, 0.8369], ["O", 0.9538, 0.4453, 0.4485], ["O", 0.0079, 0.9401, 0.4629], ["O", 0.3649, 0.3797, 0.9867], ["Ga", 0.3216, 0.3574, 0.5635], ["O", 0.7245, 0.1049, 0.8727], ["Ga", 0.1554, 0.5956, 0.543]]}, "definitions": "The barrier for holes is the channel's valence edge less the insulator's, and that for electrons is the insulator's conduction edge less the channel's. By our own rule, the glass's valence edge passes over one filled level for every 20 anions, which in oxides usually puts it 0.2 to 0.7 eV under the highest, and with nitrogen can put it further. Its conduction edge passes over up to as many empty levels that are spread over fewer than ten atoms.", "notes_on_the_results": {"why_null": "Most of this design's stacks have no gap, so charge can cross their interfaces and pin the line-up. The mean barriers are left null, as are those of each stack with no gap."}, "run_times": ["r²SCAN and HSE06 on the channel's crystal in our DFT code (8 atoms): 26 s on 16 vCPUs (Intel Xeon).", "melt, quench and vibrations of the glass with PET-MAD, 6 runs (124 atoms): 2,705 to 3,780 s each on 4 vCPUs (AMD EPYC).", "r²SCAN relaxation of the glass in our DFT code, 6 runs (124 atoms): 162 to 2,187 s each on 16 vCPUs (AMD EPYC, Intel Xeon).", "levels of the glass in our DFT code, once with HSE06 and twice with dielectric-dependent PBE0, 6 runs (124 atoms): 413 to 1,172 s each on 16 vCPUs (AMD EPYC, Intel Xeon).", "melt and quench of the insulator on the channel with PET-MAD, 10 runs (244 atoms): 578 to 1,293 s each on 16 vCPUs (AMD EPYC, Intel Xeon).", "r²SCAN relaxation of the stack in our DFT code, 10 runs (244 atoms): 137 to 355 s each on 16 vCPUs (AMD EPYC, Intel Xeon)."]}